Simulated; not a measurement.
{"formula": "MnFe5Pt6", "space_group": "Cmmm", "property": "altermagnetism and spin splitting", "method": {"name": "r²SCAN", "program": "dft", "known_error": "Its classing of a given order agreed with a second analysis for all 137 antiferromagnets in our tests, so it is as sure as the calculated order and structure."}, "notes": ["The values leave out spin–orbit coupling.", "The remaining notes are on the crystal's structure and ground state.", "r²SCAN puts the magnetic metals Cr, Fe and Co too low in energy beside many of their compounds, so one that has been made can seem unstable, most of all where that element is among its competing phases.", "r²SCAN can give a metal moments that are too large, or that the real one lacks, and can choose the wrong order."], "caution": "The crystal's structure or ground state is in some doubt; see the notes after the results.", "values": {"is_altermagnet": false, "largest_spin_moment_within_a_sphere_μB": 3.96}, "structure": {"cell": {"a": 3.926, "b": 11.77, "c": 7.29}, "sites": [["Mn", "2a", 0, 0, 0], ["Fe", "2d", 0, 0, 0.5], ["Fe", "4i", 0, 0.3273, 0], ["Fe", "4j", 0, 0.334, 0.5], ["Pt", "4l", 0, 0.5, 0.251], ["Pt", "8n", 0, 0.1668, 0.2531]], "relaxed_in": "r²SCAN", "starting_structure": "a calculated one from the Alexandria database"}, "ground_state": {"method": "r²SCAN", "program": "dft", "energy_above_hull_meV_per_atom": 21, "magnetic_order": "antiferromagnetic"}, "notes_on_the_results": {"notes": ["In the calculated order, spins are opposed in half of the Fe2–Fe2 pairs at 2.68 Å and in half of the Fe1–Fe3 pairs at 2.77 Å. An element's sites are numbered as they come in the structure. The real crystal's pattern can be another.", "It isn't an altermagnet, since a translation takes one spin's atoms to the other's, which makes the two spins' bands the same at every k-point. None of the orders that were searched is one.", "The remaining notes are on the crystal's structure and ground state.", "In its magnetic order, a distortion strains the crystal by up to 0.9% and shifts atoms by up to 0.07 Å, which is averaged out in the structure that is given."]}}